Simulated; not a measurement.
{"material": "amorphous Al₄₈Zr₃₁La₂₁ oxide", "nominal_atomic_percent": {"Al": 18.08, "La": 7.91, "O": 62.34, "Zr": 11.68}, "how_its_cells_were_made": "The learned potential PET-MAD-S 1.6 cooled 6 melts of about 100 atoms (starting temperature 3600 to 4500 K) at 79 to 99 K/ps, with its pressure corrected to DFT's, to 45% of their starting temperature, and then to 300 K in a few ps. VASP, in r²SCAN+rVV10 without spin, then relaxed each glass's atoms and volume at 0 K. Springs kept the hot anions from pairing. So fast a quench leaves more disorder than a real glass has, and the composition may really crystallise or unmix.", "cell": "Number 3 of 6. One cell's values scatter about the glass's.", "atoms_in_the_cell": {"Al": 18, "La": 8, "O": 63, "Zr": 12}, "structure": {"method": "A learned potential's quench, last relaxed in r²SCAN+rVV10 by our DFT code.", "cubic_cell_side_angstrom": 10.911, "positions_angstrom": {"Al": [[8.99, 2.13, 6.6], [0.13, 6.86, 9.56], [6.12, 8.64, 8.41], [10.88, 7.35, 6.16], [9.45, 10.56, 5.59], [4.56, 5.28, 4.98], [6.03, 10.23, 0.34], [1.31, 1.73, 10.28], [7.25, 9.08, 4.17], [4.82, 6.21, 7.36], [10.63, 2.55, 4.6], [1.96, 10.56, 5.6], [5.51, 3.54, 2.9], [10.63, 9.18, 3.59], [6.33, 10.89, 6.19], [2.89, 4.62, 2.41], [8.3, 7.99, 6.35], [8.35, 5.66, 0.25]], "La": [[8.31, 5.31, 4.23], [1.61, 3.95, 7.07], [2.63, 4.79, 10.24], [5.46, 7.07, 1.32], [3.94, 0.88, 8.35], [8.84, 5.04, 8.08], [2.07, 9.29, 0.21], [7.81, 1.12, 2.53]], "O": [[8.03, 3.74, 6.0], [2.26, 8.88, 6.07], [7.73, 10.09, 1.08], [4.1, 6.84, 5.79], [7.36, 1.35, 6.62], [2.09, 2.76, 9.03], [0.45, 9.73, 2.1], [3.89, 5.44, 1.25], [7.8, 7.1, 1.08], [7.66, 7.48, 4.78], [5.6, 10.1, 7.61], [7.77, 9.75, 5.98], [2.99, 5.44, 3.95], [9.12, 4.66, 1.39], [6.05, 8.49, 2.96], [10.67, 8.58, 10.33], [4.92, 1.23, 6.2], [7.35, 7.57, 7.76], [6.04, 10.45, 4.43], [0.32, 7.68, 4.31], [5.85, 5.15, 6.44], [7.96, 1.7, 0.01], [1.36, 4.7, 1.58], [3.85, 3.73, 5.75], [0.34, 5.19, 8.85], [8.9, 10.14, 9.32], [9.96, 0.46, 7.22], [0.31, 0.36, 9.76], [0.41, 10.5, 4.67], [10.27, 1.57, 2.36], [5.49, 0.42, 1.92], [4.37, 3.14, 10.77], [4.64, 7.66, 8.36], [8.95, 9.73, 3.76], [6.49, 3.06, 1.6], [3.21, 8.23, 3.03], [4.58, 9.2, 0.81], [1.93, 7.11, 9.93], [5.66, 2.84, 8.38], [2.03, 9.51, 8.62], [2.8, 0.59, 10.36], [3.36, 5.53, 8.1], [9.29, 1.36, 4.88], [9.97, 8.92, 6.35], [10.56, 3.09, 6.29], [5.73, 5.15, 3.6], [6.59, 8.87, 10.1], [9.4, 6.39, 6.24], [7.21, 4.79, 10.13], [3.77, 3.03, 2.73], [2.34, 1.14, 6.46], [5.46, 0.77, 10.37], [2.91, 10.86, 1.9], [1.47, 6.38, 6.29], [1.43, 2.2, 4.13], [5.81, 2.51, 4.28], [10.63, 2.68, 10.57], [9.3, 6.56, 9.97], [1.71, 2.06, 1.14], [10.13, 3.92, 3.64], [3.13, 10.88, 4.3], [0.27, 7.71, 7.98], [8.77, 2.72, 8.34]], "Zr": [[4.5, 9.85, 3.0], [10.75, 9.76, 8.4], [3.63, 1.95, 4.8], [1.19, 0.68, 2.71], [8.58, 8.71, 10.79], [3.95, 1.47, 0.89], [10.68, 3.49, 1.61], [2.47, 7.64, 7.88], [6.37, 2.91, 10.32], [2.42, 7.31, 4.57], [9.35, 1.33, 9.61], [6.12, 3.0, 6.42]]}}, "density": {"method": "The volume that VASP's r²SCAN+rVV10 gave after the learned potential's quench.", "known_error": "It was 4% from the measured density (root mean square) in 45 oxide glasses and dense films.", "g_per_cm3": 4.73}, "thermal_conductivity": {"method": "Calculated by the harmonic theory of Allen and Feldman, in r²SCAN+rVV10 without spin, by our plane-wave PAW DFT code. That relaxed the cell's atoms again at its volume, to 0.003 eV/Å, and found its force constants by perturbation theory, at 500 eV and Γ. They were interpolated to 4×4×4 wavevectors, with the long-ranged forces of the Born charges. A mode's diffusivity sums its couplings to the others by the heat flux, and we gave that sum's delta function a Gaussian's standard deviation of 1.2 meV, which is four spacings of the lower half of the modes. The modes have Bose–Einstein statistics, and the structure is frozen at every temperature. Anharmonicity, the long free paths of sound waves, any electrons' heat and a film's interfaces are left out.", "known_error": "It usually reads low, and it failed its check on films. For about 55 bulk oxide glasses at room temperature, it gave a median 0.8 of the measured value, and 0.65 to 1.1 for eight in ten. About a quarter of those were measured as diffusivities, which we multiplied by our own heat capacities. For 19 oxide and nitride films the median was 0.8 too, but that range was 0.5 to 1.6, and it predicted the changes between one laboratory's films no better than assuming none. In–Zn and In–Ga–Zn oxides read 0.45 to 0.75, and no oxide of Hf or Zr could be checked. Other temperatures are nearly unchecked, and the cold values can be much lower still, as Si₃N₄'s was at 100 K.", "at_300_k_w_per_m_k": 0.84, "along_x_y_and_z_at_300_k_w_per_m_k": [0.889, 0.797, 0.833], "by_temperature_w_per_m_k": {"100 K": 0.394, "150 K": 0.558, "200 K": 0.682, "250 K": 0.773, "300 K": 0.84, "400 K": 0.925, "500 K": 0.973, "600 K": 1.0}}, "dielectric_response": {"method": "Perturbation theory in r²SCAN+rVV10 by our DFT code, on a shifted 2×2×2 mesh, with the ions' part from the harmonic modes at Γ. One soft mode can dominate that part in a cell.", "known_error": "These weren't themselves checked against measurements. In 356 oxide cells both constants were a median 2% above those of a method in VASP, whose static constant erred by about 25% against measured oxides. That one was 1.6 to 1.8 times too high for five of nine films with much La or Zr, and only 0.4 to 0.6 of the four highest measured constants, those of Nb₂O₅, SrTa₂O₆, LaLuO₃ and a bismuth borate.", "electronic_dielectric_constant": 3.72, "static_dielectric_constant": 18.4, "mean_born_charges_e": {"Al": 2.82, "La": 4.17, "O": -2.24, "Zr": 4.75}}, "run_times": ["r²SCAN+rVV10 relaxation, perturbation theory with a field and Allen–Feldman sums in our DFT code (101 atoms): 460 s on 16 vCPUs (AMD EPYC)."]}